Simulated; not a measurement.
{"film": "amorphous ZrO₂", "guest": "Re", "charge": "+4", "method": "Plane-wave PAW DFT in our DFT code, at Γ, in fixed periodic cells with one added atom of the guest. Many starts were proposed by a learned potential, and r²SCAN found every structure here, with a cutoff of 330 eV, coarse grids and a held total spin. Energies are single points at those structures, with a free spin and the program's search for lower electronic states, in r²SCAN, r²SCAN+rVV10 and PBEsol at 570 eV, and in HSE06 and DD-PBE0 at 510 eV. (The cutoffs are smooth, and the program's warnings quote their upper ends, 10% higher.) Another method may prefer another site, spin or path than r²SCAN's. DD-PBE0 is PBE0 with 1/ε∞ of exact exchange, here 0.22. A full shell with a wide gap was tested for a magnetic state only in r²SCAN. There is no spin–orbit coupling, and no thermal or zero-point term. A cell's highest filled and lowest empty Kohn–Sham levels are given where they lie at the guest, shifted for its images, which can put them outside the gap.", "cells": "The film is modelled by 6 periodic cells, with no surface, which were chosen from 12 for a low energy and a wide gap. First the learned potential PET-MAD-S 1.6 quenched them from the melt at a median rate of about 70 K/ps, with springs to keep hot anions from pairing. r²SCAN, in an earlier build of our DFT code, then aged each by keeping whichever of over 100 local disturbances lowered it, and r²SCAN+rVV10 relaxed it to zero stress. This record uses 3 of them.", "check_against_measurements": "This film and charge haven't been checked. In the method's main check, which it missed, singly charged ions' barriers in SiO₂ and As₂Se₃ were about a quarter too low. Six looser comparisons were from 56% too low to 31% too high, and four disputed or doubtful measurements were missed by factors of 2 to 9.", "known_errors": "Cells' barriers scatter by a median 21% of their mean. A missed chain leaves a barrier too high, and a missed site too low. Searched twice as hard from another seed, 11 barriers under 2.8 eV moved by a mean of 7% (37% at worst). Higher ones are usually too high: 11 moved by a mean of 12% (39% at worst), mostly downwards. The RPA, at r²SCAN's structures, differed from 113 full shells' barriers by a mean of 4%, and VASP's r²SCAN from 14 barriers by 1%. In cells four times as large, 9 barriers at charge +1 moved by a mean of 1.4%, and 3 other saddles weren't found again. Real films have rarer and deeper traps, and other defects, than a few small cells do.", "film_alone": {"atoms_in_a_cell": {"O": 72, "Zr": 36}, "density_g_per_cm3": 5.51, "r²SCAN_permittivity_at_Γ_as_a_median_of_three_cells": {"static": 21.48, "optical": 4.61}, "gap_at_Γ_eV": {"r²SCAN": 4.1, "r²SCAN+rVV10": 4.09, "PBEsol": 3.59, "HSE06": 5.17, "DD-PBE0": 5.66}}, "definitions": "A cell's barrier is the highest top on the lowest chain of hops found that takes the guest from its lowest site to a site at least 10 Å away, and counts from the lowest site. The search, in r²SCAN, pulled the guest from the low sites in many directions, ran elastic bands between some of them, converged the saddles that mattered, and relaxed to both sides of each. The other methods were run only at the first site and r²SCAN's one or two highest tops, so they can miss their own highest. It's that atom's own barrier, with no field and no other defect. The charge is the whole cell's, and the barrier has no correction for its images. The film's strain energy is that of its atoms as they stand, with the guest taken away, over the untouched film. Its lasting change compares the last site with the first, each emptied and relaxed. Two of the film's atoms count as bonded up to 0.33 Å over their covalent radii's sum, unless both are Si, Ge, B or P and they share two or more N, O or C neighbours. A bond is listed as broken or made only if their distance also changes by over 0.5 Å, and a metal's contacts with metals, Si or Ge aren't listed.", "this_charge's_mean_energy_over_the_stablest_at_mid-gap_eV": {"r²SCAN": 0.0, "HSE06": 0.0}, "mean_barrier_eV": {"r²SCAN": 4.95, "r²SCAN+rVV10": 4.96, "PBEsol": 4.41, "HSE06": 4.98, "DD-PBE0": 4.96}, "methods_spread_percent_of_r²SCAN's": 12, "methods_agree_on_the_cells'_order": true, "rates": {"about": "log₁₀ of the rate a second of such a move, from each method's mean barrier, with an assumed prefactor of 10¹³ a second, no field, and the film and the charge unchanged. An error of 0.2 eV is 1.5 powers of ten at 400 °C.", "100 °C": {"r²SCAN": -53.9, "r²SCAN+rVV10": -54.0, "PBEsol": -46.6, "HSE06": -54.3, "DD-PBE0": -54.0, "r²SCAN's_slowest_and_fastest_cells": [-57.4, -48.8]}, "400 °C": {"r²SCAN": -24.1, "r²SCAN+rVV10": -24.1, "PBEsol": -20.0, "HSE06": -24.3, "DD-PBE0": -24.1, "r²SCAN's_slowest_and_fastest_cells": [-26.0, -21.2]}}, "by_cell": {"cell 1": {"search": "5 paths that a learned potential proposed, 224 pulls and 14 bands met 190 sites and 24 converged saddles, in 13,396 force calls, of which the last 5,578 gained little or nothing.", "barrier_eV": {"r²SCAN": 5.06, "r²SCAN+rVV10": 5.06, "PBEsol": 4.32, "HSE06": 5.04, "DD-PBE0": 5.04}, "r²SCAN": {"lowest_site": {"film's_bonds_changed": {"broken": {"Zr–O": 7}, "made": {"Zr–O": 7}}, "neighbours_Å": "O 1.96, O 2.01, O 2.03, O 2.04, O 2.14, O 2.18", "guest's_Bader_charge_e": 2.2, "cell's_moment_μB": 3.0, "guest's_Hirshfeld_moment_μB": 2.16, "highest_filled_level": {"over_the_film's_valence_edge_eV": 1.07, "share_on_the_guest": 0.55}, "lowest_empty_level": {"over_the_film's_valence_edge_eV": 2.94, "share_on_the_guest": 0.41}, "film's_strain_energy_eV": 7.67, "atoms_within_3.6_Å_of_the_guest_xyz": "O 1.82 0.28 -0.67; O 0.46 1.42 1.35; O -0.49 0.71 -1.84; O -0.27 -1.77 -0.98; O -2.06 0.31 0.49; O 0.79 -1.32 1.55; Zr -0.87 -1.14 -2.80; Zr 1.19 -2.97 -0.16; Zr -1.55 1.45 2.43; Zr 1.70 0.14 2.82; Zr 1.70 1.01 -2.66; Zr 2.37 2.47 0.26; O -2.36 -2.25 1.39; O 1.54 2.78 -1.64"}, "highest_top": {"distance_from_the_lowest_site_Å": 8.2, "film's_bonds_changed_since_then": {"broken": {"Zr–O": 20}, "made": {"Zr–O": 21}}, "neighbours_Å": "O 1.93, O 1.96, O 1.98, O 2.00, O 2.06, O 2.38", "guest's_Bader_charge_e": 2.13, "cell's_moment_μB": 3.0, "guest's_Hirshfeld_moment_μB": 2.04, "highest_filled_level": {"over_the_film's_valence_edge_eV": 1.16, "share_on_the_guest": 0.52}, "lowest_empty_level": {"over_the_film's_valence_edge_eV": 1.86, "share_on_the_guest": 0.46}, "film's_strain_energy_eV": 9.87, "atoms_within_3.6_Å_of_the_guest_xyz": "O 1.01 0.67 -1.50; O -1.91 0.45 0.09; O -0.68 -1.64 0.89; O 0.00 1.94 0.47; O 1.75 -1.07 0.14; O -0.51 -1.77 -1.50; Zr -2.43 -1.46 -0.47; Zr 2.73 0.96 -0.25; Zr 0.62 -3.02 -0.14; Zr 0.11 2.76 -1.68; Zr -2.18 2.22 1.12; O -0.81 1.61 -2.97; O -2.58 -0.40 -2.41; O 2.07 2.84 -0.72"}, "hops": [{"top_eV": 1.79, "top_is": "the highest point of a pull or a band, as no saddle converged", "neighbours_at_the_top_Å": "O 1.87, O 1.91, O 1.93, O 2.03, O 2.73", "next_site_eV": 0.18, "neighbours_there_Å": "O 1.97, O 2.01, O 2.01, O 2.06, O 2.08, O 2.16", "guest_moves_Å": 1.3, "film's_largest_move_Å": 1.2}, {"top_eV": 4.1, "neighbours_at_the_top_Å": "O 1.90, O 1.91, O 1.95, O 1.97, O 2.65", "next_site_eV": 2.41, "neighbours_there_Å": "O 1.97, O 2.03, O 2.06, O 2.09, O 2.11, O 2.20", "guest_moves_Å": 3.1, "film's_largest_move_Å": 2.1, "lesser_sites_passed": 4}, {"top_eV": 4.65, "neighbours_at_the_top_Å": "O 1.91, O 1.91, O 1.96, O 2.14, O 2.48, O 2.57", "next_site_eV": 2.75, "neighbours_there_Å": "O 1.99, O 2.02, O 2.04, O 2.05, O 2.09, O 2.11", "guest_moves_Å": 3.2, "film's_largest_move_Å": 0.9, "lesser_sites_passed": 3}, {"top_eV": 4.88, "neighbours_at_the_top_Å": "O 1.93, O 1.98, O 2.00, O 2.02, O 2.08, O 2.52, O 2.75", "next_site_eV": 3.74, "neighbours_there_Å": "O 1.98, O 2.02, O 2.02, O 2.03, O 2.05, O 2.14", "guest_moves_Å": 0.9, "film's_largest_move_Å": 1.2, "lesser_sites_passed": 2}, {"top_eV": 5.06, "neighbours_at_the_top_Å": "O 1.93, O 1.96, O 1.98, O 2.00, O 2.06, O 2.38", "next_site_eV": 2.85, "neighbours_there_Å": "O 1.90, O 2.00, O 2.00, O 2.06, O 2.07, O 2.76", "guest_moves_Å": 2.0, "film's_largest_move_Å": 1.7, "lesser_sites_passed": 4}, {"top_eV": 3.57, "top_is": "the highest point of a pull or a band, as no saddle converged", "neighbours_at_the_top_Å": "O 1.93, O 2.00, O 2.02, O 2.03, O 2.10", "next_site_eV": 3.08, "neighbours_there_Å": "O 2.01, O 2.02, O 2.02, O 2.03, O 2.09, O 2.16", "guest_moves_Å": 1.2, "film's_largest_move_Å": 2.1}], "film's_bonds_changed_at_the_end": {"broken": {"Zr–O": 38}, "made": {"Zr–O": 37}}, "lasting_change_in_the_film_eV": 1.65}}, "cell 2": {"search": "6 paths that a learned potential proposed, 208 pulls and 5 bands met 168 sites and 25 converged saddles, in 10,658 force calls, of which the last 5,171 gained little or nothing.", "barrier_eV": {"r²SCAN": 5.21, "r²SCAN+rVV10": 5.24, "PBEsol": 4.75, "HSE06": 5.23, "DD-PBE0": 5.19}, "r²SCAN": {"lowest_site": {"film's_bonds_changed": {"broken": {"Zr–O": 4}, "made": {"Zr–O": 5}}, "neighbours_Å": "O 1.92, O 2.00, O 2.07, O 2.10, O 2.10, O 2.12", "guest's_Bader_charge_e": 2.28, "cell's_moment_μB": 3.0, "guest's_Hirshfeld_moment_μB": 2.22, "highest_filled_level": {"over_the_film's_valence_edge_eV": 1.29, "share_on_the_guest": 0.55}, "lowest_empty_level": {"over_the_film's_valence_edge_eV": 3.16, "share_on_the_guest": 0.47}, "film's_strain_energy_eV": 7.13, "atoms_within_3.6_Å_of_the_guest_xyz": "O -1.29 -0.20 -1.40; O 0.70 1.62 -0.95; O -1.51 1.23 0.70; O -0.67 -1.71 1.01; O 0.97 0.93 1.62; O 1.31 -1.52 -0.68; Zr 1.33 2.88 0.51; Zr -2.29 1.82 -1.33; Zr -0.85 1.48 2.77; Zr 0.45 -3.30 0.29"}, "highest_top": {"distance_from_the_lowest_site_Å": 5.3, "film's_bonds_changed_since_then": {"broken": {"Zr–O": 5}, "made": {"Zr–O": 3}}, "neighbours_Å": "O 1.87, O 1.94, O 1.94, O 1.96, O 2.59", "guest's_Bader_charge_e": 2.1, "cell's_moment_μB": 3.0, "guest's_Hirshfeld_moment_μB": 2.18, "highest_filled_level": {"over_the_film's_valence_edge_eV": 0.98, "share_on_the_guest": 0.51}, "lowest_empty_level": {"over_the_film's_valence_edge_eV": 2.31, "share_on_the_guest": 0.61}, "film's_strain_energy_eV": 8.96, "atoms_within_3.6_Å_of_the_guest_xyz": "O 1.05 1.49 -0.40; O -1.49 1.20 -0.31; O -0.23 -1.92 -0.14; O -0.98 -0.38 1.65; O 0.62 1.41 2.08; Zr -0.55 2.65 1.04; O 2.47 -1.54 0.70; O -2.86 -0.99 -0.81; O 1.76 -0.99 -2.40; Zr -2.99 -0.09 1.14; Zr -0.75 -2.41 2.04; Zr 1.74 -2.57 -1.02; O -2.11 1.76 2.22; O -0.77 1.34 -3.24; O 0.66 -1.49 3.20"}, "hops": [{"top_eV": 3.75, "top_is": "the highest point of a pull or a band, as no saddle converged", "neighbours_at_the_top_Å": "O 1.84, O 1.84, O 2.05, O 2.13, O 2.58, Zr 2.83", "next_site_eV": 1.77, "neighbours_there_Å": "O 1.98, O 1.99, O 1.99, O 2.06, O 2.12, O 2.26", "guest_moves_Å": 1.4, "film's_largest_move_Å": 1.4, "lesser_sites_passed": 1}, {"top_eV": 4.74, "top_is": "the highest point of a pull or a band, as no saddle converged", "neighbours_at_the_top_Å": "O 1.82, O 1.89, O 1.94, O 2.28, O 2.62, O 2.70", "next_site_eV": 3.21, "neighbours_there_Å": "O 1.96, O 1.99, O 2.07, O 2.08, O 2.10, O 2.12", "guest_moves_Å": 2.4, "film's_largest_move_Å": 1.4, "lesser_sites_passed": 1}, {"top_eV": 5.21, "neighbours_at_the_top_Å": "O 1.87, O 1.94, O 1.94, O 1.96, O 2.59", "next_site_eV": 2.52, "neighbours_there_Å": "O 1.97, O 1.99, O 2.00, O 2.04, O 2.10, O 2.15", "guest_moves_Å": 4.9, "film's_largest_move_Å": 1.2, "lesser_sites_passed": 5}, {"top_eV": 3.48, "neighbours_at_the_top_Å": "O 1.97, O 1.98, O 1.99, O 2.02, O 2.03, O 2.50, O 2.51", "next_site_eV": 2.44, "neighbours_there_Å": "O 2.00, O 2.01, O 2.01, O 2.02, O 2.02, O 2.03", "guest_moves_Å": 0.6, "film's_largest_move_Å": 1.3, "lesser_sites_passed": 2}, {"top_eV": 4.04, "top_is": "the highest point of a pull or a band, as no saddle converged", "neighbours_at_the_top_Å": "O 1.92, O 1.92, O 1.97, O 1.97, O 2.38, O 2.57", "next_site_eV": 2.18, "neighbours_there_Å": "O 1.96, O 1.99, O 2.03, O 2.04, O 2.05, O 2.09", "guest_moves_Å": 1.1, "film's_largest_move_Å": 1.4}, {"top_eV": 5.08, "neighbours_at_the_top_Å": "O 1.91, O 1.95, O 1.99, O 2.00, O 2.07, O 2.43", "next_site_eV": 3.93, "neighbours_there_Å": "O 1.94, O 1.98, O 1.99, O 1.99, O 2.08, O 2.08", "guest_moves_Å": 2.1, "film's_largest_move_Å": 1.6, "lesser_sites_passed": 2}], "film's_bonds_changed_at_the_end": {"broken": {"Zr–O": 20}, "made": {"Zr–O": 19}}, "lasting_change_in_the_film_eV": 0.54}}, "cell 3": {"search": "11 paths that a learned potential proposed, 655 pulls and 32 bands met 478 sites and 66 converged saddles, in 34,377 force calls, of which the last 4,752 gained little or nothing. It had gone on from a lower site that was found after it first ended.", "barrier_eV": {"r²SCAN": 4.57, "r²SCAN+rVV10": 4.57, "PBEsol": 4.17, "HSE06": 4.67, "DD-PBE0": 4.65}, "r²SCAN": {"lowest_site": {"film's_bonds_changed": {"broken": {"Zr–O": 19}, "made": {"Zr–O": 20}}, "neighbours_Å": "O 1.99, O 2.00, O 2.00, O 2.06, O 2.09, O 2.14", "guest's_Bader_charge_e": 2.24, "cell's_moment_μB": 3.0, "guest's_Hirshfeld_moment_μB": 2.17, "highest_filled_level": {"over_the_film's_valence_edge_eV": 1.16, "share_on_the_guest": 0.55}, "lowest_empty_level": {"over_the_film's_valence_edge_eV": 2.8, "share_on_the_guest": 0.47}, "film's_strain_energy_eV": 6.99, "atoms_within_3.6_Å_of_the_guest_xyz": "O 0.93 0.05 1.76; O 1.55 -0.97 -0.82; O -0.61 -0.17 -1.90; O -0.63 -1.82 0.72; O -1.60 0.60 1.21; O 0.29 2.02 -0.63; Zr -1.54 1.76 -1.89; Zr 0.55 -1.95 -2.41; Zr -0.34 1.35 2.89; Zr -2.43 -1.31 1.87; Zr 0.84 -2.08 2.74; O -3.21 0.61 -1.43"}, "highest_top": {"distance_from_the_lowest_site_Å": 8.6, "film's_bonds_changed_since_then": {"broken": {"Zr–O": 9}, "made": {"Zr–O": 7}}, "neighbours_Å": "O 1.84, O 1.93, O 1.94, O 2.02", "guest's_Bader_charge_e": 2.08, "cell's_moment_μB": 3.0, "guest's_Hirshfeld_moment_μB": 2.12, "highest_filled_level": {"over_the_film's_valence_edge_eV": 0.64, "share_on_the_guest": 0.51}, "lowest_empty_level": {"over_the_film's_valence_edge_eV": 1.96, "share_on_the_guest": 0.6}, "film's_strain_energy_eV": 8.31, "atoms_within_3.6_Å_of_the_guest_xyz": "O -0.98 -1.56 -0.06; O -0.03 1.01 -1.64; O 1.12 -0.99 1.23; O 0.69 1.57 1.07; O -1.48 -0.31 2.38; Zr 0.71 -2.89 0.25; Zr -0.14 2.95 -0.51; O -1.99 2.26 0.06; Zr 0.51 0.44 2.97; O -2.59 -0.19 -1.60; O 2.93 0.05 -1.40; Zr -2.03 -2.19 -1.77"}, "hops": [{"top_eV": 2.91, "top_is": "the highest point of a pull or a band, as no saddle converged", "neighbours_at_the_top_Å": "O 1.94, O 1.94, O 1.98, O 2.06, O 2.10", "next_site_eV": 1.04, "neighbours_there_Å": "O 1.96, O 2.00, O 2.04, O 2.06, O 2.08, O 2.14", "guest_moves_Å": 2.1, "film's_largest_move_Å": 2.1, "lesser_sites_passed": 1}, {"top_eV": 3.14, "neighbours_at_the_top_Å": "O 1.85, O 1.88, O 1.91, O 2.40, O 2.42, O 2.62, Zr 2.88", "next_site_eV": 2.08, "neighbours_there_Å": "O 1.99, O 2.01, O 2.01, O 2.02, O 2.12, O 2.13", "guest_moves_Å": 2.1, "film's_largest_move_Å": 1.4, "lesser_sites_passed": 2}, {"top_eV": 2.88, "neighbours_at_the_top_Å": "O 1.95, O 1.99, O 2.00, O 2.02, O 2.12, O 2.52", "next_site_eV": 2.25, "neighbours_there_Å": "O 1.92, O 1.94, O 2.02, O 2.02, O 2.03", "guest_moves_Å": 0.8, "film's_largest_move_Å": 1.0}, {"top_eV": 4.34, "top_is": "the highest point of a pull or a band, as no saddle converged", "neighbours_at_the_top_Å": "O 1.93, O 1.95, O 1.95, O 1.97, O 2.17", "next_site_eV": 2.03, "neighbours_there_Å": "O 1.99, O 2.00, O 2.01, O 2.05, O 2.07, O 2.11", "guest_moves_Å": 3.2, "film's_largest_move_Å": 1.1, "lesser_sites_passed": 3}, {"top_eV": 4.15, "top_is": "the highest point of a pull or a band, as no saddle converged", "neighbours_at_the_top_Å": "O 1.93, O 1.95, O 1.96, O 2.00, O 2.54", "next_site_eV": 2.93, "neighbours_there_Å": "O 2.02, O 2.03, O 2.03, O 2.04, O 2.05, O 2.16", "guest_moves_Å": 1.9, "film's_largest_move_Å": 1.2, "lesser_sites_passed": 2}, {"top_eV": 4.57, "neighbours_at_the_top_Å": "O 1.84, O 1.93, O 1.94, O 2.02", "next_site_eV": 1.97, "neighbours_there_Å": "O 1.96, O 2.02, O 2.02, O 2.02, O 2.07, O 2.14", "guest_moves_Å": 3.1, "film's_largest_move_Å": 1.2, "lesser_sites_passed": 5}], "film's_bonds_changed_at_the_end": {"broken": {"Zr–O": 4}, "made": {"Zr–O": 4}}, "lasting_change_in_the_film_eV": 0.83}}}, "doubts": ["Some of these results are doubtful; see the notes after them."], "notes_on_the_results": {"doubts": ["At the highest top in cell 1, the state in PBEsol has a moment of about 1 μB, but the structure was found with 3.", "In cell 1 the guest leaves the film damaged, so a lower way probably exists, which may be a collective one."]}, "run_times": ["further relaxations at one charge, in r²SCAN at the searches' cutoff, in our DFT code, 3 runs (109 atoms): 132 to 144 s each on one H100.", "a stretch of the search for hops, in r²SCAN at the searches' cutoff, in our DFT code, 10 runs (109 atoms): 579 to 1,751 s each on one H100.", "searches for saddles and their ends with a learned potential, and not DFT, 8 runs (109 atoms): 381 to 875 s each on one shared H100.", "saddles from proposed paths, in r²SCAN at the searches' cutoff, in our DFT code, 3 runs (109 atoms): 368 to 486 s each on one H100.", "bands that could complete a lower chain, in r²SCAN at the searches' cutoff, in our DFT code, 4 runs (109 atoms): 25 to 133 s each on one H100.", "single points in r²SCAN, with the search for lower states, in our DFT code, 13 runs (108 to 109 atoms): 111 to 1,750 s each on 8 vCPUs (AMD EPYC 9755).", "single points in r²SCAN, then r²SCAN+rVV10, then PBEsol, with the search for lower states, in our DFT code, 8 runs (109 atoms): 238 to 993 s each on 8 vCPUs (AMD EPYC 9755).", "single points in HSE06, then DD-PBE0, with the search for lower states, in our DFT code, 8 runs (109 atoms): 28 to 82 s each on one H100.", "relaxations of the film with the guest taken out, in r²SCAN at the searches' cutoff, in our DFT code, 4 runs (108 atoms): 361 to 673 s each on 4 vCPUs (AMD EPYC 9755)."]}